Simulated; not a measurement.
{"formula": "Ba3ZnIn", "space_group": "Cmcm", "property": "electric field gradients and quadrupole couplings", "method": {"name": "r²SCAN+rVV10", "program": "dft", "known_error": "In our tests on 74 crystals, 83 quadrupole couplings of various elements lay typically 10% from the measured ones, and within 25% four times in five, though small ones can be far off."}, "notes": ["The gradients are for atoms at rest. Vzz is the tensor's principal value of largest size. A coupling is the size of eQVzz/h, for the isotope's tabulated quadrupole moment Q (Stone, IAEA, INDC(NDS)-0833, 2021). A site's number counts its element's sites in the structure's order.", "Spin–orbit coupling is left out, which can move the gradients at and beside In. In our tests it moved some heavy elements' by next to nothing, and Bi's in Bi₂Se₃ by over half."], "caution": "Some of these results are doubtful; see the notes after them.", "structure": {"cell": {"a": 5.942, "b": 23.329, "c": 5.938}, "sites": [["Ba", "4c", 0, 0.0781, 0.25], ["Ba", "4c", 0, 0.2493, 0.25], ["Ba", "4c", 0, 0.4196, 0.25], ["Zn", "4c", 0, 0.6599, 0.25], ["In", "4c", 0, 0.8395, 0.25]], "relaxed_in": "r²SCAN+rVV10", "starting_structure": "a calculated one from the Alexandria database"}, "values": {"sites": {"Ba1": {"Vzz_1e21_V_per_m2": -3.41, "asymmetry": 0.04, "isotope": "137Ba", "quadrupole_coupling_size_MHz": 19.5, "highest_NQR_line_MHz": 9.74}, "Ba2": {"Vzz_1e21_V_per_m2": 4.24, "asymmetry": 0.05, "isotope": "137Ba", "quadrupole_coupling_size_MHz": 24.2, "highest_NQR_line_MHz": 12.1}, "Ba3": {"Vzz_1e21_V_per_m2": -2.81, "asymmetry": 0.57, "isotope": "137Ba", "quadrupole_coupling_size_MHz": 16.0, "highest_NQR_line_MHz": 8.45}, "Zn": {"Vzz_1e21_V_per_m2": -0.43, "asymmetry": 0.61, "isotope": "67Zn", "quadrupole_coupling_size_MHz": 1.27, "highest_NQR_line_MHz": 0.358}, "In": {"Vzz_1e21_V_per_m2": 1.62, "asymmetry": 0.17, "Vzz_axis": "along b", "isotope": "115In", "quadrupole_coupling_size_MHz": 30.2, "highest_NQR_line_MHz": 5.02}}}, "ground_state": {"method": "r²SCAN+rVV10", "program": "dft", "energy_above_hull_meV_per_atom": 37, "magnetic_order": "none"}, "notes_on_the_results": {"notes": ["At In, a coarser mesh of k-points changes the gradient by 9%.", "By Löwdin's projections, In's p orbital along the axis of Vzz holds 0.79 electrons, and the two across it 0.78 each on average. These counts move charge from anions to cations, so they compare only between sites with like neighbours, and to about 0.03 electron. In our tests an imbalance of under 0.2 electron followed the gradient poorly.", "At Ba1, Ba2, Ba3 and Zn, a coarser mesh of k-points may change the gradient by up to a quarter, or by 0.04 × 10²¹ V/m² where it is small."]}, "run_times": {"this_property": ["r²SCAN+rVV10 single point with electric field gradients, 2 runs (10 atoms): 18 s (448 k-points) and 41 s (1,008 k-points) on 16 vCPUs (AMD EPYC).", "r²SCAN+rVV10 single point (10 atoms, 280 k-points): 20 s on 16 vCPUs (AMD EPYC).", "Together these used 21 vCPU-minutes."]}}